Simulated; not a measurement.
{"formula": "(UO2)2(C2O4)(OH)2·2H2O", "space_group": "P-1", "property": "Seebeck coefficient against doping and temperature", "of": {"carriers": "electrons"}, "method": {"name": "Boltzmann equation at a constant relaxation time, on r²SCAN's bands with spin–orbit coupling and without rVV10", "program": "The DFT code and BoltzTraP2 26.3.1", "known_error": "In our only tests with gaps over 1 eV in r²SCAN, on three oxides and TiCoSb, whose gaps reach 2.2 eV, it fell short of all 14 measured coefficients, typically by a third."}, "notes": ["BoltzTraP2 interpolated the bands from 247 k-points that symmetry leaves distinct, and misses further points near the edges by about 1 meV.", "Each mass is that of one parabolic band with as many electrons and the same conductivity or Seebeck coefficient.", "While one sign of carrier conducts, the coefficient depends on how the relaxation time changes with energy, and not on its length. The second set of values has scattering in proportion to the density of states, which in doped crystals missed measurements by more, nearly always falling short, and sometimes had the wrong sign.", "Doping only moves the Fermi level in the static crystal's bands, which is crude at 10²¹ per cm³. Phonon drag and polarons are left out, and whether the crystal can be so doped or so heated isn't calculated.", "The remaining notes are on the crystal's structure and ground state.", "Where empty 5f levels set the gap, that in r²SCAN+rVV10 can be far narrower than a hybrid functional's, and we haven't tested it against measurement.", "With spin–orbit coupling a gap in r²SCAN+rVV10 is usually too narrow, so it needn't be nearer the real one than the gap without."], "caution": "Some of these results are doubtful; see the notes after them.", "structure": {"cell": {"a": 5.465, "b": 6.027, "c": 7.703, "alpha": 85.43, "beta": 90.59, "gamma": 83.55}, "sites": [["U", "2i", 0.1363, 0.1539, 0.297], ["H", "2i", 0.0304, 0.647, 0.3149], ["H", "2i", 0.1453, 0.3984, 0.8478], ["H", "2i", 0.2955, 0.7498, 0.4993], ["C", "2i", 0.476, 0.1156, 0.9511], ["O", "2i", 0.0221, 0.467, 0.7601], ["O", "2i", 0.1151, 0.9165, 0.8276], ["O", "2i", 0.1251, 0.8038, 0.4651], ["O", "2i", 0.3282, 0.2576, 0.0205], ["O", "2i", 0.3797, 0.2402, 0.4232], ["O", "2i", 0.4165, 0.854, 0.189]], "relaxed_in": "r²SCAN+rVV10", "starting_structure": "a measured one from the Crystallography Open Database"}, "values": {"net_doping_per_cm3": [1e+18, 1e+19, 1e+20, 1e+21], "seebeck_coefficient_microvolt_per_K": {"300 K": [-834, -636, -437, -234], "600 K": [-853, -654, -456, -254], "900 K": [-866, -668, -469, -268]}, "seebeck_coefficient_with_scattering_by_density_of_states_microvolt_per_K": {"300 K": [-830, -632, -433, -231], "600 K": [-854, -656, -457, -256], "900 K": [-868, -669, -471, -270]}, "seebeck_coefficient_by_axis_microvolt_per_K": {"best conducting": {"300 K": [-834, -635, -436, -234], "600 K": [-852, -654, -455, -254], "900 K": [-865, -667, -468, -267]}, "second": {"300 K": [-847, -648, -450, -249], "600 K": [-893, -695, -496, -297], "900 K": [-906, -708, -509, -310]}, "third": {"300 K": [-870, -671, -473, -272], "600 K": [-893, -695, -496, -296], "900 K": [-901, -702, -504, -304]}}, "conductivity_over_relaxation_time_1e18_per_ohm_m_s": {"300 K": [0.0005, 0.005, 0.05, 0.47], "600 K": [0.00026, 0.0026, 0.025, 0.24], "900 K": [0.00017, 0.0017, 0.017, 0.16]}, "conductivity_over_relaxation_time_by_axis_1e18_per_ohm_m_s": {"best conducting": {"300 K": [0.0015, 0.015, 0.15, 1.4], "600 K": [0.00075, 0.0075, 0.075, 0.71], "900 K": [0.00049, 0.0049, 0.049, 0.46]}, "second": {"300 K": [1.9e-05, 0.00019, 0.0019, 0.018], "600 K": [1.2e-05, 0.00012, 0.0012, 0.012], "900 K": [9.5e-06, 9.5e-05, 0.00095, 0.0093]}, "third": {"300 K": [5.8e-06, 5.8e-05, 0.00058, 0.0056], "600 K": [4e-06, 4e-05, 0.0004, 0.0039], "900 K": [3.1e-06, 3.1e-05, 0.00031, 0.0031]}}, "fermi_level_above_the_conduction_band_bottom_eV": {"300 K": [-0.23, -0.17, -0.11, -0.05], "600 K": [-0.48, -0.36, -0.24, -0.12], "900 K": [-0.74, -0.56, -0.38, -0.2]}, "conductivity_mass_in_electron_masses": {"300 K": [56, 56, 56, 60], "600 K": [110, 110, 110, 120], "900 K": [170, 170, 170, 180]}, "seebeck_mass_in_electron_masses": {"300 K": [14, 14, 14, 13], "600 K": [8.1, 8.1, 8.0, 7.6], "900 K": [6.0, 6.0, 5.9, 5.7]}, "highest_power_factor_over_relaxation_time_1e10_W_per_m_K2_s": {"300 K": 2.6, "600 K": 1.6, "900 K": 1.1}, "doping_at_that_power_factor_per_cm3": {"300 K": 1e+21, "600 K": 1e+21, "900 K": 1e+21}, "seebeck_coefficient_at_that_power_factor_microvolt_per_K": {"300 K": -234, "600 K": -254, "900 K": -268}, "gap_of_these_bands_eV": 2.27}, "ground_state": {"method": "r²SCAN+rVV10", "program": "dft", "energy_above_hull_meV_per_atom": 43, "magnetic_order": "none"}, "notes_on_the_results": {"notes": ["The electrons are so heavy that they may hop rather than move in bands, which the calculation assumes.", "The bands have a gap of 2.27 eV, against a gap of 2.46 eV without spin–orbit coupling. r²SCAN puts empty f bands too low and filled ones too high, so these results would be unreliable if the narrow f bands of U lay near a band edge, which this calculation doesn't tell.", "Within 0.3 eV of their bottom, the conduction bands have minima at the zone-boundary point k = (0.5, 0.5, 0) (one valley), at the zone-boundary point k = (0.5, 0, 0) (one valley, 0.02 eV higher), at the zone-boundary point k = (0, 0.5, 0) (one valley, 0.12 eV higher) and at the zone-boundary point k = (0.5, 0.5, 0.5) (one valley, 0.14 eV higher). Here k is in the reciprocal axes of the conventional cell. Valleys with a barrier of under 15 meV between them count as one.", "The electrons are so heavy that their band is probably the f band of U, so these values are unreliable.", "The values without an axis are for grains of all orientations side by side. In so low a symmetry the axes are the conductivity's principal ones, which are found anew at each doping and temperature. It can conduct under 5% as well along the second and along the third as it does at best, so the coefficient there is of little use.", "The highest power factor is sought among the dopings of 10¹⁷ to 10²¹ per cm³ that give the coefficient the carriers' own sign, and leave the Fermi level within 0.5 eV of the gap. At 300, 600 and 900 K it is still rising at one of those limits."]}, "run_times": {"this_property": ["r²SCAN single point (22 atoms, 36 k-points): 12 s on 4 vCPUs (AMD EPYC).", "r²SCAN single point (22 atoms, 168 k-points): 15 s on 16 vCPUs (AMD EPYC).", "r²SCAN single point with band energies, 3 runs (22 atoms, 36 k-points): from 8 s (bands at 30 k-points) to 13 s (bands at 145 k-points) on 16 vCPUs (AMD EPYC), summing to 31 s.", "r²SCAN+SOC single point with band energies, 2 runs (22 atoms, 36 k-points): 55 s (bands at 85 k-points) and 90 s (bands at 202 k-points) on 16 vCPUs (Intel Xeon).", "BoltzTraP2, band interpolation and Boltzmann transport (22 atoms, 15 bands, 247 irreducible k-points): 6 s on 4 vCPUs (AMD EPYC).", "BoltzTraP2, band interpolation and search for valleys (22 atoms, 15 bands, 247 irreducible k-points): 2 s on 4 vCPUs (AMD EPYC).", "Together these used 52 vCPU-minutes."]}}